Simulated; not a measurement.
{"material": "amorphous SiO₂/largely crystalline HfO₂ with an oxide layer of 75% Sn and 25% Ca", "family": "dipole layers between amorphous silica and largely crystalline hafnia", "design": {"dopant": "Ca", "codopant": "Sn", "share": 75}, "added_cations_1e14_per_cm2": {"Ca": 1.81, "Sn": 5.44}, "method": "Learned potentials made this structure. NEP89 quenched the two films, and PET-MAD relaxed them, and then, with every mass set to 25 u, melted the middle of the stack at 5000 K, held it at 3200 K for 4.5 ps, cooled it to 1400 K in 9 ps and then to 100 K, and relaxed it. r²SCAN at 500 eV (PAW, Γ point, dipole correction) then relaxed it for up to 12 steps, towards 0.12 eV/Å. Atoms tagged 0 stayed where the potentials put them, and those tagged 2 moved as one body. The undoped stacks' and crystalline oxides' values were calculated beforehand in the DFT code, with the same PAW files. A threshold shift is the vacuum step of a blank, which is the same stack with a layer of HfO₂, less this stack's.", "check_against_measurements": "This method missed its check: for six elements, differences between mean shifts were 0.32 V off, where 0.25 was allowed and predicting no change gives 0.44. That supports a large change's direction, and not its size. The other quantities are unchecked. No measured shift was compared for Ca. No measured shift was compared for Sn.", "limits": "There is no silicon channel, gate metal or fixed charge, and the layer was put at the interface by hand. The potentials have no explicit long-range electrostatics. PET-MAD's energies favour large dipoles more than r²SCAN's do, so it probably exaggerates differences between layers. The slab's free faces can set its gap. The melt's height is fixed by an assumed volume for each oxide, which the added thickness mostly repeats.", "note": "This is one small glass. Its step scatters from glass to glass by 0.6 to 1.2 V, depending on the layer, so only the mean of many is a prediction. A state's shares are as the DFT code divides it among the atoms, and another division would give other shares.", "zero_of_the_shifts": "The blank only adds HfO₂ to HfO₂, which should shift nothing, yet its vacuum step lies 0.26 ± 0.05 V from that of the stack with no layer, for an unknown cause. So the zero of these shifts is unsure by about that much, and those from the blank were mostly more negative than the measured ones. This layer's mean shift is negative from the blank and positive from the stack with no layer, so the calculation doesn't show which way it moves a threshold.", "threshold_shift_of_all_cells_V": {"mean": -0.205, "standard_error": 0.081, "cells": 120, "mean_from_the_stack_with_no_layer": 0.043}, "r2SCAN": {"vacuum_step_hafnia_less_silica_eV": -0.892, "slab_gap_eV": 2.444, "highest_filled_state_shares": {"Si": 0.0, "O": 0.94, "Hf": 0.06, "Sn": 0.0, "Ca": 0.0}, "lowest_empty_state_shares": {"Si": 0.03, "O": 0.58, "Hf": 0.03, "Sn": 0.34, "Ca": 0.01}, "threshold_shift_V": -0.269, "largest_force_left_eV_per_angstrom": 1.185, "dopants": {"Ca": {"effective_coordination_number": 4.96, "oxygen_bond_angstrom": 2.293, "share_of_its_oxygens_on_Si": 0.1, "share_of_its_oxygens_on_Hf": 0.7}, "Sn": {"effective_coordination_number": 4.91, "oxygen_bond_angstrom": 2.023, "share_of_its_oxygens_on_Si": 0.32, "share_of_its_oxygens_on_Hf": 0.6}}, "Si_O_Si_bridges": 43, "oxygens_on_one_Si": 10, "O_O_bonds": 0}, "structure_from_the_learned_potentials": {"cell_angstrom": [10.5, 10.5, 30.0], "elements": "Si Si O O Si O Si O Si Si O O O O O O Si O O Si O O Si O O O O O Si O O O O Si O O Si Si O O Si O Si Si O O Si Si O O O O O O Si O O O O O O O Si O O Si O Si Si O O Si O O O O O O Hf O Hf O O O Hf O O O O O O O Hf O O Hf O O O Hf O Hf Hf Hf Hf O Hf O Hf Hf O Hf O O O O O Hf O O Hf Hf O O Hf Hf O O O O O O O O O Hf Hf O O O Hf O Hf Hf O O O O Sn O Sn Sn Sn O O Ca O O O O Sn O Ca O Sn O", "tags": "0101000011100001110111100100111111100110000111000101011000111001111011102221111221112111112212221111212212212112212121122121211112111222112111121111111111111111111111", "positions_angstrom": [[4.026, 0.804, 6.447], [4.225, 2.434, 16.121], [7.85, 9.579, 5.601], [7.538, 6.895, 10.145], [6.425, 9.243, 6.359], [7.815, 1.216, 8.815], [9.622, 6.257, 6.276], [5.628, 2.714, 9.094], [4.426, 7.966, 10.933], [2.927, 2.399, 11.241], [1.673, 2.82, 12.148], [0.784, 2.546, 5.756], [5.471, 4.987, 5.807], [0.204, 5.222, 5.576], [9.85, 6.064, 7.895], [5.07, 7.642, 9.46], [6.986, 2.156, 9.87], [1.692, 9.754, 9.513], [6.724, 6.075, 7.868], [6.219, 6.465, 9.325], [10.264, 4.318, 9.863], [3.684, 3.695, 10.64], [9.31, 3.629, 10.962], [9.876, 7.841, 5.929], [8.093, 5.905, 5.767], [3.578, 9.324, 11.101], [2.8, 4.302, 5.695], [1.184, 4.244, 7.769], [7.507, 8.144, 11.169], [6.73, 1.296, 11.213], [1.453, 6.217, 9.678], [2.384, 1.748, 9.84], [5.626, 3.196, 16.128], [4.694, 3.993, 9.417], [5.578, 5.182, 10.029], [3.598, 0.368, 7.98], [8.024, 10.09, 8.724], [1.784, 6.657, 11.235], [5.869, 8.04, 11.823], [4.524, 2.376, 6.291], [1.084, 0.961, 6.059], [5.212, 10.276, 5.975], [9.383, 9.387, 6.171], [0.522, 1.647, 12.399], [0.476, 4.948, 14.927], [3.838, 1.431, 12.167], [1.238, 4.073, 6.157], [2.177, 0.593, 8.769], [4.113, 4.438, 7.948], [4.465, 7.222, 14.512], [6.049, 7.687, 5.96], [3.427, 6.755, 11.363], [2.629, 0.649, 5.579], [7.985, 9.408, 10.244], [7.087, 1.0, 12.796], [6.734, 9.429, 7.961], [9.28, 9.691, 7.776], [1.032, 0.646, 7.647], [7.885, 3.441, 10.2], [8.283, 10.407, 12.983], [1.208, 8.157, 11.488], [10.432, 10.447, 5.478], [4.257, 4.004, 6.391], [0.121, 1.522, 13.895], [4.035, 1.523, 14.825], [1.922, 9.538, 11.091], [1.237, 0.242, 11.887], [0.467, 5.274, 8.789], [4.203, 0.565, 13.526], [3.918, 8.328, 17.73], [3.418, 9.691, 13.796], [6.55, 6.152, 6.274], [5.47, 9.89, 23.71], [7.936, 8.471, 22.368], [2.921, 10.014, 23.823], [1.413, 1.413, 18.157], [5.663, 4.974, 13.889], [0.14, 1.306, 21.775], [2.625, 3.242, 18.407], [10.444, 10.041, 23.866], [9.772, 1.467, 23.514], [1.373, 8.329, 18.228], [0.183, 8.358, 21.807], [2.869, 3.411, 16.198], [9.539, 4.804, 23.381], [2.344, 6.752, 16.164], [8.818, 10.184, 16.066], [9.322, 6.637, 20.163], [6.516, 3.142, 19.704], [0.24, 4.86, 21.784], [3.032, 6.671, 23.751], [7.96, 4.619, 22.197], [5.375, 1.434, 19.524], [0.536, 3.13, 23.66], [8.405, 6.497, 23.841], [6.692, 10.075, 22.14], [9.311, 10.058, 19.578], [4.004, 3.031, 19.897], [5.386, 5.012, 21.754], [2.719, 6.629, 18.358], [5.5, 1.415, 21.905], [5.223, 8.496, 19.511], [4.175, 8.353, 23.262], [1.865, 3.126, 22.134], [8.054, 10.132, 17.934], [2.688, 8.38, 21.848], [1.577, 10.077, 22.217], [9.31, 3.165, 19.778], [4.227, 1.167, 23.514], [10.452, 1.392, 19.603], [6.77, 8.432, 18.213], [9.597, 8.146, 23.418], [0.345, 6.556, 23.722], [6.636, 6.685, 20.265], [2.766, 4.918, 21.907], [9.217, 1.492, 17.998], [5.753, 1.857, 24.522], [5.26, 4.859, 19.673], [9.263, 7.976, 17.927], [8.623, 3.076, 24.222], [6.901, 6.445, 22.324], [10.447, 4.888, 19.686], [8.011, 0.987, 22.793], [1.327, 3.132, 20.087], [4.295, 5.054, 23.416], [6.29, 6.866, 13.778], [9.088, 4.58, 12.227], [5.324, 8.49, 21.608], [1.384, 6.596, 20.062], [3.451, 3.131, 23.585], [1.299, 10.114, 20.104], [9.152, 5.098, 18.074], [4.144, 6.778, 19.784], [5.524, 6.883, 23.698], [2.705, 1.262, 21.993], [1.659, 6.581, 22.153], [7.923, 3.229, 18.171], [6.552, 10.245, 20.149], [5.983, 4.41, 24.202], [6.634, 5.137, 18.155], [2.488, 10.091, 18.227], [6.72, 1.172, 18.008], [10.457, 8.335, 19.647], [6.812, 2.924, 23.283], [8.206, 7.693, 12.554], [1.304, 4.928, 18.127], [2.351, 9.963, 16.276], [8.046, 5.66, 14.498], [7.022, 3.848, 14.795], [3.84, 4.899, 18.197], [3.368, 8.502, 15.482], [9.857, 5.864, 13.495], [8.624, 9.056, 14.4], [8.316, 3.247, 16.184], [10.068, 7.664, 14.523], [10.018, 1.746, 15.868], [1.132, 5.797, 12.417], [9.84, 2.132, 11.359], [7.39, 2.378, 13.544], [4.089, 10.245, 19.473], [7.865, 6.666, 18.636], [5.782, 0.239, 13.392], [10.466, 6.495, 16.528], [6.984, 8.184, 15.038], [2.541, 5.072, 14.784], [4.026, 1.725, 17.627]]}, "structure_after_r2SCAN": {"cell_angstrom": [10.5, 10.5, 30.0], "elements": "Si Si O O Si O Si O Si Si O O O O O O Si O O Si O O Si O O O O O Si O O O O Si O O Si Si O O Si O Si Si O O Si Si O O O O O O Si O O O O O O O Si O O Si O Si Si O O Si O O O O O O Hf O Hf O O O Hf O O O O O O O Hf O O Hf O O O Hf O Hf Hf Hf Hf O Hf O Hf Hf O Hf O O O O O Hf O O Hf Hf O O Hf Hf O O O O O O O O O Hf Hf O O O Hf O Hf Hf O O O O Sn O Sn Sn Sn O O Ca O O O O Sn O Ca O Sn O", "tags": "0101000011100001110111100100111111100110000111000101011000111001111011102221111221112111112212221111212212212112212121122121211112111222112111121111111111111111111111", "positions_angstrom": [[4.026, 0.804, 6.447], [3.768, 3.05, 15.685], [7.85, 9.579, 5.601], [7.484, 6.969, 10.085], [6.425, 9.243, 6.359], [7.815, 1.216, 8.815], [9.622, 6.257, 6.276], [5.628, 2.714, 9.094], [4.417, 8.135, 10.744], [2.896, 2.433, 11.165], [1.705, 2.82, 12.164], [0.784, 2.546, 5.756], [5.471, 4.987, 5.807], [0.204, 5.222, 5.576], [9.85, 6.064, 7.895], [5.066, 7.729, 9.312], [7.007, 2.205, 9.846], [1.616, 9.781, 9.527], [6.724, 6.075, 7.868], [6.176, 6.502, 9.279], [10.296, 4.298, 9.863], [3.652, 3.74, 10.6], [9.298, 3.751, 11.0], [9.876, 7.841, 5.929], [8.093, 5.905, 5.767], [3.529, 9.432, 11.033], [2.8, 4.302, 5.695], [1.184, 4.244, 7.769], [7.46, 8.215, 11.085], [6.688, 1.417, 11.225], [1.452, 6.208, 9.718], [2.298, 1.807, 9.785], [5.237, 3.658, 15.682], [4.698, 4.006, 9.404], [5.542, 5.235, 10.003], [3.598, 0.368, 7.98], [8.024, 10.09, 8.724], [1.932, 6.675, 11.214], [5.818, 8.25, 11.683], [4.524, 2.376, 6.291], [1.084, 0.961, 6.059], [5.212, 10.276, 5.975], [9.383, 9.387, 6.171], [0.52, 1.705, 12.474], [0.132, 5.524, 14.704], [3.861, 1.411, 11.966], [1.238, 4.073, 6.157], [2.177, 0.593, 8.769], [4.113, 4.438, 7.948], [3.861, 7.077, 14.348], [6.049, 7.687, 5.96], [3.556, 6.86, 11.228], [2.629, 0.649, 5.579], [8.02, 9.474, 10.249], [7.111, 1.299, 12.794], [6.734, 9.429, 7.961], [9.28, 9.691, 7.776], [1.032, 0.646, 7.647], [7.894, 3.493, 10.213], [8.109, 10.521, 12.963], [1.264, 8.139, 11.53], [10.432, 10.447, 5.478], [4.257, 4.004, 6.391], [0.156, 1.55, 13.977], [3.486, 1.978, 14.529], [1.862, 9.579, 11.099], [1.174, 0.262, 11.924], [0.467, 5.274, 8.789], [4.169, 0.888, 13.499], [3.768, 8.621, 17.342], [3.751, 9.824, 13.782], [6.55, 6.152, 6.274], [5.082, 10.554, 23.453], [7.548, 9.135, 22.11], [2.532, 10.678, 23.566], [0.938, 2.082, 17.816], [5.536, 5.106, 13.254], [-0.245, 1.975, 21.523], [2.206, 3.889, 18.154], [10.055, 10.705, 23.609], [9.384, 2.131, 23.256], [1.145, 9.026, 18.041], [-0.198, 9.016, 21.542], [2.598, 4.237, 15.566], [9.151, 5.468, 23.123], [1.868, 7.309, 15.948], [8.207, 10.708, 16.023], [8.918, 7.268, 19.971], [6.098, 3.814, 19.54], [-0.129, 5.499, 21.537], [2.643, 7.335, 23.494], [7.572, 5.283, 21.939], [4.964, 2.112, 19.382], [0.147, 3.794, 23.403], [8.017, 7.161, 23.584], [6.303, 10.739, 21.883], [8.922, 10.664, 19.429], [3.568, 3.638, 19.632], [5.003, 5.67, 21.491], [2.317, 7.226, 18.154], [5.111, 2.079, 21.647], [4.846, 9.072, 19.234], [3.787, 9.017, 23.004], [1.477, 3.79, 21.877], [7.519, 10.878, 17.954], [2.3, 9.044, 21.59], [1.188, 10.741, 21.96], [8.91, 3.786, 19.593], [3.839, 1.831, 23.257], [10.069, 2.013, 19.382], [6.452, 9.055, 17.99], [9.209, 8.81, 23.161], [-0.044, 7.221, 23.465], [6.212, 7.36, 19.995], [2.377, 5.582, 21.65], [8.766, 2.09, 17.838], [5.364, 2.521, 24.265], [4.856, 5.514, 19.429], [9.0, 8.495, 17.71], [8.234, 3.741, 23.965], [6.513, 7.109, 22.067], [10.041, 5.505, 19.485], [7.622, 1.651, 22.535], [0.939, 3.753, 19.816], [3.906, 5.718, 23.158], [5.874, 7.021, 13.565], [9.111, 4.907, 12.119], [4.916, 9.207, 21.316], [0.964, 7.221, 19.798], [3.063, 3.795, 23.328], [0.927, 10.831, 19.832], [8.739, 5.685, 17.887], [3.712, 7.411, 19.576], [5.135, 7.547, 23.441], [2.317, 1.926, 21.736], [1.27, 7.245, 21.896], [7.521, 3.866, 18.013], [6.206, 10.913, 19.843], [5.595, 5.074, 23.945], [6.242, 5.778, 17.936], [2.084, 10.872, 17.879], [6.239, 1.944, 17.814], [10.125, 8.97, 19.39], [6.424, 3.588, 23.025], [8.07, 7.709, 12.472], [0.898, 5.539, 17.885], [2.213, 10.412, 16.002], [7.613, 6.018, 14.415], [6.76, 4.114, 14.482], [3.443, 5.504, 17.937], [3.234, 8.817, 15.444], [9.351, 6.338, 13.417], [8.147, 9.396, 14.584], [7.928, 3.786, 16.042], [9.634, 8.09, 14.506], [9.458, 2.184, 15.623], [1.543, 5.806, 12.518], [9.805, 2.285, 11.517], [7.701, 2.669, 13.441], [3.753, 10.859, 19.0], [7.514, 7.294, 18.428], [5.79, 0.943, 13.693], [10.072, 6.913, 16.411], [6.426, 8.465, 14.812], [2.141, 5.845, 14.526], [3.44, 2.458, 17.201]]}, "run_times": ["melt and quench of 2 cells with the learned potential PET-MAD, 64 runs (166 atoms): 2,030 to 5,473 s each on 4 vCPUs (AMD EPYC, Intel Xeon).", "r²SCAN relaxation, 126 runs (166 atoms): 122 to 878 s each on 16 vCPUs (AMD EPYC, Intel Xeon).", "HSE06 single point, 4 runs (166 atoms): 543 to 712 s each on 16 vCPUs (AMD EPYC, Intel Xeon)."]}